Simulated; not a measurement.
{"formula": "Ge7Si25", "space_group": "P1", "property": "surface energy and band edges", "of": {"face": "(1 1 0)", "terminations": ["Ge4Si4, with GeSi7 at 1.38 Å beneath it as cut", "Ge2Si6, with 8 Si at 1.36 Å beneath it as cut"]}, "method": {"name": "r²SCAN on a slab, with HSE06 for the band edges that are marked so", "program": "dft", "known_error": "In our tests on ten faces, ionisation energies were on average 0.4 eV off in HSE06 and 0.8 in r²SCAN, and up to 1.1 and 1.7 too low (MgO), and seven faces' affinities 0.3 and 0.4 eV off on average, and up to 0.9 and 1.2; the surface energy is untested."}, "notes": ["The band edges are the crystal's own, and leave out the face's states in the gap, which either side may hold.", "The cut breaks 6.6 Ge–Si (2.38 to 2.40 Å), 5.0 Si–Si (2.35 to 2.37 Å) and 1.7 Ge–Ge (2.43 Å) bonds per nm², for the two new faces together.", "The slab's two sides differ, so its energy and stress are their means, and any pair of numbers is in the order of the terminations.", "The slab is bare and stoichiometric. A learned potential (PET-OMat) chose its cut and starting positions, from which r²SCAN relaxed it, with its middle held. A reconstruction may have been missed."], "caution": "Some of these results are doubtful; see the notes after them.", "structure": {"cell": {"a": 6.721, "b": 6.722, "c": 15.523, "alpha": 90, "beta": 90, "gamma": 70.53}, "sites": [["Ge", "1a", 0, 0, 0], ["Ge", "1a", 0.0003, 0.5004, 0.1248], ["Ge", "1a", 0.3725, 0.873, 0.7513], ["Ge", "1a", 0.3789, 0.8723, 0.2521], ["Ge", "1a", 0.8712, 0.3775, 0.2544], ["Ge", "1a", 0.8729, 0.3722, 0.751], ["Ge", "1a", 0.9951, 0.9949, 0.2534], ["Si", "1a", -0.0001, 0.4999, 0.3804], ["Si", "1a", -0.0005, 0.4994, 0.625], ["Si", "1a", -0.0003, 0.4998, 0.8767], ["Si", "1a", 0.3733, 0.3736, 0.3782], ["Si", "1a", 0.373, 0.3732, 0.6259], ["Si", "1a", 0.3732, 0.3735, 0.8771], ["Si", "1a", 0.3729, 0.8734, 0.5022], ["Si", "1a", 0.3786, 0.8727, 0.0012], ["Si", "1a", 0.3792, 0.3729, 0.1258], ["Si", "1a", 0.4953, 0.4953, 0.2525], ["Si", "1a", 0.4949, 0.4948, 0.7514], ["Si", "1a", 0.5003, 0.0002, 0.1249], ["Si", "1a", 0.4998, -0.0002, 0.3795], ["Si", "1a", 0.4995, -0.0004, 0.625], ["Si", "1a", 0.4999, -0.0003, 0.8775], ["Si", "1a", 0.5, 0.4998, 0.0009], ["Si", "1a", 0.4995, 0.4995, 0.5021], ["Si", "1a", 0.8705, 0.8768, 0.1257], ["Si", "1a", 0.8716, 0.3773, 0.9991], ["Si", "1a", 0.8722, 0.8719, 0.3808], ["Si", "1a", 0.8722, 0.8718, 0.8747], ["Si", "1a", 0.8733, 0.3726, 0.5026], ["Si", "1a", 0.8728, 0.8726, 0.6259], ["Si", "1a", 0.9948, 0.9947, 0.7506], ["Si", "1a", 0.9995, 0.9994, 0.503]], "relaxed_in": "r²SCAN", "starting_structure": "a calculated one from the Open Quantum Materials Database", "slab": {"atoms": 96, "thickness_A": 16.5, "surface_cell": {"a": 7.76, "b": 15.52, "gamma": 90.0}}}, "values": {"mean_surface_energy_J_per_m2": 1.36, "ionisation_energy_eV": [4.85, 4.92], "electron_affinity_eV": [4.14, 4.21], "ionisation_energy_hse06_eV": [5.01, 5.13], "electron_affinity_hse06_eV": [3.95, 4.07], "empty_surface_states_below_conduction_bottom_eV": 0.73, "mean_tensile_surface_stress_averaged_over_directions_N_per_m": 0.9, "outer_atoms_move_out_from_slab_middle_A": [{"Ge": {"least": -0.5, "greatest": 0.32}, "Si": {"least": -0.65, "greatest": 0.06}}, {"Si": {"least": -0.64, "greatest": 0.02}, "Ge": 0.26}]}, "ground_state": {"method": "r²SCAN", "program": "dft", "energy_above_hull_meV_per_atom": 6, "magnetic_order": "none"}, "notes_on_the_results": {"notes": ["Relaxing forms new Si–Si bonds of 2.32 Å in place of severed ones.", "It moves Si atoms by up to 1.2 Å, so the values are of a face that has rearranged, and may no longer end as it was cut.", "The slab has a gap of at most 0.2 eV, because its faces have states of their own or charge passes between them. Moments or a larger reconstruction could widen the gap and lower the energy.", "Another cut of this face gives 1.4 J/m², as the mean of its two sides.", "The remaining notes are on the crystal's structure and ground state.", "At its size, the gap in r²SCAN is typically 20 to 40% too narrow, by our tests, and can be under half the real one."]}, "run_times": {"this_property": ["The learned potential PET-OMat, first guess at the structure, which DFT may not use (32 atoms): 9 s on 4 vCPUs (AMD EPYC).", "The learned potential PET-OMat, screening and relaxations of candidate slabs, 4 runs: from 41 s (at most 128 atoms, 1 face) to 4.4 min (at most 128 atoms, 15 faces) on 16 vCPUs, summing to 8.7 min.", "r²SCAN single point, 31 runs: from 11 s (32 atoms, 9 k-points, cell with vacuum) to 4.8 min (96 atoms, 36 k-points, cell with vacuum) on 16 vCPUs (AMD EPYC), summing to 63 min.", "r²SCAN relaxation in a fixed cell, 14 runs (cell with vacuum): from 29 s (32 atoms, 16 k-points, 7 steps) to 4.7 min (96 atoms, 18 k-points, 6 steps) on 16 vCPUs (AMD EPYC), summing to 25 min.", "r²SCAN single point with band energies, 4 runs: from 20 s (32 atoms, 24 k-points, bands at 1 k-point) to 5.0 min (96 atoms, 28 k-points, bands at 17 k-points, cell with vacuum) on 16 vCPUs (AMD EPYC), summing to 8.0 min.", "HSE06 single point with band energies (32 atoms, 18 k-points, bands at 4 k-points): 61 s on 32 vCPUs (AMD EPYC).", "HSE06 single point, 5 runs (cell with vacuum): from 7.3 min (32 atoms, 9 k-points) to 52 min (64 atoms, 6 k-points) on 16 vCPUs (AMD EPYC), summing to 2.5 h.", "Together these used 69 vCPU-hours.", "These runs were for 5 cuts of its faces together."]}}